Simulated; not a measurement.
{"formula": "LaCeGeI2", "space_group": "P3m1", "property": "band gap", "method": {"name": "HSE06, without phonons or spin–orbit coupling", "program": "dft", "known_error": "We have no test on such magnets, and in our tests on 44 magnetic insulators of 3d metals HSE06 missed the measured gap by 0.7 eV on average."}, "notes": ["Whether the gap is direct is judged in the zone of the magnetic cell, which is twice as large as the crystal's primitive cell and folds its bands.", "Spin–orbit coupling, which is left out, may narrow this gap.", "In our tests on 207 iodides, it took 0.2 eV off the gap in the median, and up to 0.5.", "HSE06 with spin–orbit coupling isn't set up here for magnets.", "The remaining notes are on the crystal's structure and ground state.", "r²SCAN leaves the 4f electron of trivalent Ce at the Fermi level, which can make an insulator a metal. A partly filled 4f shell has several states in r²SCAN, and a calculation can end in one that is up to 0.1 eV per atom above the lowest.", "r²SCAN+rVV10 can choose the wrong magnetic order, or give one to a crystal that really has none."], "caution": "The crystal's structure or ground state is in some doubt; see the notes after the results.", "values": {"band_gap_eV": 0.66, "gap_type": "direct", "least_direct_gap_eV": 0.66, "band_gap_with_spin_orbit_eV": null}, "structure": {"cell": {"a": 4.441, "c": 10.849}, "sites": [["La", "1a", 0, 0, 0], ["Ce", "1b", "1/3", "2/3", 0.3074], ["Ge", "1c", "2/3", "1/3", 0.1557], ["I", "1a", 0, 0, 0.4941], ["I", "1b", "1/3", "2/3", 0.8084]], "relaxed_in": "r²SCAN+rVV10", "starting_structure": "a calculated one from the Open Quantum Materials Database"}, "ground_state": {"method": "r²SCAN+rVV10", "program": "dft", "energy_above_hull_meV_per_atom": 2, "band_gap_eV": 0.15, "magnetic_order": "antiferromagnetic", "kind_of_order_is_decided_in_this_method": false}, "notes_on_the_results": {"notes": ["The remaining notes are on the crystal's structure and ground state.", "The magnetic order is undecided, since the states that were compared may fill their orbitals differently."]}, "run_times": {"this_property": ["HSE06 single point with band energies, 3 runs (10 atoms, 30 k-points, spin-polarised): from 12 min (bands at 6 k-points) to 14 min (bands at 9 k-points) on 16 vCPUs (AMD EPYC), summing to 39 min.", "PBEsol+U single point, 2 runs (10 atoms, 8 k-points, spin-polarised): 37 s to 1.7 min each on 4 vCPUs (Intel Xeon).", "PBEsol+U search for the lowest filling of the orbitals (10 atoms, 8 k-points, spin-polarised, light settings): 2.5 min on 4 vCPUs (Intel Xeon).", "Together these used 11 vCPU-hours."]}}